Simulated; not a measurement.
{"material": "amorphous SiO₂/largely crystalline HfO₂ with an oxide layer of 75% Ca and 25% Li", "family": "dipole layers between amorphous silica and largely crystalline hafnia", "design": {"dopant": "Ca", "codopant": "Li", "share": 25}, "added_cations_1e14_per_cm2": {"Ca": 5.44, "Li": 1.81}, "method": "Learned potentials made this structure. NEP89 quenched the two films, and PET-MAD relaxed them, and then, with every mass set to 25 u, melted the middle of the stack at 5000 K, held it at 3200 K for 4.5 ps, cooled it to 1400 K in 9 ps and then to 100 K, and relaxed it. r²SCAN at 500 eV (PAW, Γ point, dipole correction) then relaxed it for up to 12 steps, towards 0.12 eV/Å. Atoms tagged 0 stayed where the potentials put them, and those tagged 2 moved as one body. The undoped stacks' and crystalline oxides' values were calculated beforehand in the DFT code, with the same PAW files. A threshold shift is the vacuum step of a blank, which is the same stack with a layer of HfO₂, less this stack's.", "check_against_measurements": "This method missed its check: for six elements, differences between mean shifts were 0.32 V off, where 0.25 was allowed and predicting no change gives 0.44. That supports a large change's direction, and not its size. The other quantities are unchecked. No measured shift was compared for Ca. No measured shift was compared for Li.", "limits": "There is no silicon channel, gate metal or fixed charge, and the layer was put at the interface by hand. The potentials have no explicit long-range electrostatics. PET-MAD's energies favour large dipoles more than r²SCAN's do, so it probably exaggerates differences between layers. The slab's free faces can set its gap. The melt's height is fixed by an assumed volume for each oxide, which the added thickness mostly repeats.", "note": "This is one small glass. Its step scatters from glass to glass by 0.6 to 1.2 V, depending on the layer, so only the mean of many is a prediction. A state's shares are as the DFT code divides it among the atoms, and another division would give other shares.", "zero_of_the_shifts": "The blank only adds HfO₂ to HfO₂, which should shift nothing, yet its vacuum step lies 0.26 ± 0.05 V from that of the stack with no layer, for an unknown cause. So the zero of these shifts is unsure by about that much, and those from the blank were mostly more negative than the measured ones.", "threshold_shift_of_all_cells_V": {"mean": -0.834, "standard_error": 0.082, "cells": 124, "mean_from_the_stack_with_no_layer": -0.563}, "r2SCAN": {"vacuum_step_hafnia_less_silica_eV": -0.583, "slab_gap_eV": 3.664, "highest_filled_state_shares": {"O": 0.94, "Si": 0.0, "Hf": 0.03, "Li": 0.0, "Ca": 0.02}, "lowest_empty_state_shares": {"O": 0.39, "Si": 0.0, "Hf": 0.55, "Li": 0.02, "Ca": 0.04}, "threshold_shift_V": -0.707, "largest_force_left_eV_per_angstrom": 1.419, "dopants": {"Ca": {"effective_coordination_number": 4.81, "oxygen_bond_angstrom": 2.362, "share_of_its_oxygens_on_Si": 0.43, "share_of_its_oxygens_on_Hf": 0.65}, "Li": {"effective_coordination_number": 3.14, "oxygen_bond_angstrom": 1.998, "share_of_its_oxygens_on_Si": 0.0, "share_of_its_oxygens_on_Hf": 1.0}}, "Si_O_Si_bridges": 43, "oxygens_on_one_Si": 10, "O_O_bonds": 0}, "structure_from_the_learned_potentials": {"cell_angstrom": [10.5, 10.5, 28.0], "elements": "O O O Si O Si Si Si Si O O O Si O O Si O O Si O Si O O Si O Si O Si O Si O O O O O Si O O Si O Si O O O O O O Si O O O O O O O Si O Si Si Si Si O Si O O O O O Si O O O O Hf O Hf Hf O O O O O O O O O Hf Hf O O O Hf O Hf O O O O Hf O Hf O O O Hf O Hf Hf O O O O Hf Hf Hf O Hf Hf O Hf O O O Hf Hf Hf O O O Hf O Hf O O O O O O O O Hf O O O Li Ca Ca O O Ca O O O Li Ca Ca O Ca O", "tags": "101001111001011111000011000010001111110101010010000100011110101101010100221221221222211121211122222122112111212212211112111122121221112121111222111111111111111", "positions_angstrom": [[3.217, 5.466, 9.849], [8.64, 5.703, 7.49], [1.894, 9.711, 9.064], [5.654, 4.928, 6.68], [6.681, 10.021, 8.79], [4.69, 0.131, 11.499], [6.59, 4.038, 13.911], [3.711, 6.62, 10.896], [1.786, 4.924, 9.228], [6.353, 4.644, 8.127], [8.553, 8.902, 7.372], [1.896, 2.382, 12.502], [1.719, 0.686, 8.471], [8.54, 10.183, 12.295], [9.523, 5.944, 11.298], [9.692, 9.962, 11.22], [4.88, 0.92, 10.09], [0.474, 0.291, 11.721], [2.967, 1.622, 5.902], [2.766, 3.223, 5.591], [8.082, 9.222, 8.869], [2.188, 3.916, 7.96], [10.045, 8.378, 11.333], [1.807, 1.173, 11.456], [8.873, 7.211, 5.343], [7.969, 4.474, 8.337], [9.904, 9.843, 5.331], [2.728, 4.519, 6.545], [0.613, 4.861, 13.227], [0.227, 0.651, 5.872], [0.451, 7.987, 6.712], [4.494, 1.259, 5.409], [9.465, 3.417, 11.902], [9.153, 10.17, 9.687], [8.107, 4.247, 9.901], [3.167, 8.771, 8.842], [1.735, 1.584, 9.849], [8.056, 7.793, 9.704], [8.563, 2.838, 5.949], [5.567, 7.886, 13.684], [8.208, 5.837, 5.919], [7.407, 1.979, 11.349], [2.876, 1.287, 7.496], [5.511, 9.207, 11.421], [8.455, 3.114, 7.563], [5.592, 3.574, 5.815], [2.97, 6.476, 12.307], [9.53, 8.482, 6.158], [0.432, 0.506, 7.488], [6.58, 5.996, 5.872], [1.726, 0.815, 5.21], [3.433, 8.088, 10.268], [4.114, 5.325, 6.806], [0.811, 6.047, 8.499], [7.326, 1.817, 5.534], [8.821, 7.36, 11.09], [5.03, 4.328, 14.134], [5.363, 0.382, 8.633], [5.987, 7.797, 12.137], [1.43, 6.865, 7.247], [7.937, 3.472, 11.326], [1.761, 5.754, 6.096], [10.448, 4.696, 11.764], [1.002, 4.396, 10.537], [8.563, 4.352, 5.263], [5.32, 6.618, 11.211], [5.712, 1.647, 7.647], [4.333, 9.682, 8.194], [5.797, 2.002, 6.076], [7.615, 7.489, 12.215], [2.737, 7.598, 7.877], [9.898, 2.016, 5.568], [8.122, 3.19, 20.977], [9.596, 10.19, 22.361], [1.838, 1.627, 15.306], [9.598, 3.19, 22.361], [1.759, 8.439, 21.258], [6.816, 8.528, 19.206], [0.392, 4.938, 22.729], [2.872, 6.689, 20.974], [1.204, 1.604, 18.859], [5.593, 6.691, 20.78], [8.451, 1.441, 22.79], [3.2, 4.94, 22.788], [8.12, 6.693, 20.978], [1.564, 9.762, 16.956], [6.122, 3.123, 18.5], [3.094, 8.244, 17.41], [0.391, 8.44, 22.732], [7.614, 3.187, 17.085], [5.592, 10.19, 20.78], [5.723, 10.137, 18.522], [1.695, 8.361, 19.16], [0.205, 6.852, 18.689], [0.345, 3.189, 20.773], [5.64, 1.439, 22.737], [2.874, 3.19, 20.973], [8.451, 8.442, 22.79], [4.346, 3.188, 22.364], [4.076, 6.443, 18.089], [7.009, 1.441, 21.265], [3.198, 1.44, 22.787], [1.632, 4.813, 19.095], [9.643, 8.433, 18.451], [7.01, 4.941, 21.264], [9.6, 1.799, 14.71], [1.136, 6.526, 15.116], [0.296, 10.073, 18.462], [0.343, 10.188, 20.774], [4.354, 3.368, 17.722], [0.343, 6.69, 20.775], [8.452, 4.942, 22.789], [6.001, 6.874, 18.452], [7.007, 8.441, 21.267], [1.761, 4.938, 21.258], [10.466, 3.615, 16.608], [0.314, 3.478, 18.607], [0.707, 3.045, 14.731], [6.632, 4.957, 19.118], [4.343, 10.189, 22.364], [3.172, 7.438, 15.523], [6.174, 0.734, 16.879], [2.165, 4.65, 15.108], [7.246, 0.925, 13.08], [1.76, 1.44, 21.258], [9.596, 6.69, 22.361], [9.693, 6.312, 15.614], [5.64, 4.939, 22.734], [9.454, 0.491, 17.237], [4.343, 6.688, 22.364], [5.595, 3.189, 20.78], [8.04, 1.338, 16.093], [7.549, 5.0, 14.794], [5.29, 0.786, 12.833], [3.198, 8.44, 22.786], [1.386, 6.836, 17.115], [0.391, 1.441, 22.729], [6.74, 1.378, 19.231], [6.984, 4.321, 12.339], [9.511, 5.134, 18.509], [8.557, 5.002, 16.621], [2.871, 10.19, 20.974], [8.12, 10.191, 20.977], [5.639, 8.44, 22.739], [5.93, 9.721, 15.688], [2.947, 1.409, 17.222], [7.659, 7.34, 14.672], [7.559, 10.302, 14.832], [7.024, 2.501, 14.356], [4.128, 5.274, 15.963], [3.785, 10.155, 18.315], [7.192, 6.442, 16.92], [0.986, 8.251, 14.202], [3.472, 4.78, 18.747], [3.133, 8.406, 13.469], [3.084, 4.281, 12.922], [3.062, 0.062, 11.745], [0.368, 10.308, 15.062], [5.279, 8.511, 17.176]]}, "structure_after_r2SCAN": {"cell_angstrom": [10.5, 10.5, 28.0], "elements": "O O O Si O Si Si Si Si O O O Si O O Si O O Si O Si O O Si O Si O Si O Si O O O O O Si O O Si O Si O O O O O O Si O O O O O O O Si O Si Si Si Si O Si O O O O O Si O O O O Hf O Hf Hf O O O O O O O O O Hf Hf O O O Hf O Hf O O O O Hf O Hf O O O Hf O Hf Hf O O O O Hf Hf Hf O Hf Hf O Hf O O O Hf Hf Hf O O O Hf O Hf O O O O O O O O Hf O O O Li Ca Ca O O Ca O O O Li Ca Ca O Ca O", "tags": "101001111001011111000011000010001111110101010010000100011110101101010100221221221222211121211122222122112111212212211112111122121221112121111222111111111111111", "positions_angstrom": [[3.148, 5.406, 9.891], [8.64, 5.703, 7.49], [1.862, 9.717, 9.099], [5.654, 4.928, 6.68], [6.681, 10.021, 8.79], [4.766, 0.213, 11.518], [6.421, 4.269, 13.715], [3.61, 6.534, 10.966], [1.74, 4.898, 9.224], [6.353, 4.644, 8.127], [8.553, 8.902, 7.372], [1.962, 2.513, 12.24], [1.719, 0.686, 8.471], [8.766, 10.326, 12.488], [9.289, 5.991, 11.222], [9.714, 9.989, 11.256], [4.974, 1.012, 10.116], [0.608, 0.222, 11.67], [2.967, 1.622, 5.902], [2.766, 3.223, 5.591], [8.082, 9.222, 8.869], [2.188, 3.916, 7.96], [9.937, 8.387, 11.293], [1.854, 1.249, 11.343], [8.873, 7.211, 5.343], [7.969, 4.474, 8.337], [9.904, 9.843, 5.331], [2.728, 4.519, 6.545], [0.4, 5.093, 13.135], [0.227, 0.651, 5.872], [0.451, 7.987, 6.712], [4.494, 1.259, 5.409], [9.358, 3.529, 12.031], [9.104, 10.189, 9.751], [8.193, 4.182, 9.866], [3.12, 8.744, 8.912], [1.685, 1.636, 9.765], [7.949, 7.807, 9.677], [8.563, 2.838, 5.949], [5.349, 7.937, 13.699], [8.208, 5.837, 5.919], [7.515, 1.926, 11.27], [2.876, 1.287, 7.496], [5.377, 9.203, 11.372], [8.455, 3.114, 7.563], [5.592, 3.574, 5.815], [2.822, 6.444, 12.35], [9.53, 8.482, 6.158], [0.432, 0.506, 7.488], [6.58, 5.996, 5.872], [1.726, 0.815, 5.21], [3.237, 8.016, 10.354], [4.114, 5.325, 6.806], [0.811, 6.047, 8.499], [7.326, 1.817, 5.534], [8.655, 7.435, 11.098], [4.934, 4.801, 13.935], [5.376, 0.403, 8.671], [5.81, 7.837, 12.169], [1.43, 6.865, 7.247], [7.884, 3.454, 11.272], [1.761, 5.754, 6.096], [10.293, 4.82, 11.665], [0.807, 4.427, 10.461], [8.563, 4.352, 5.263], [5.213, 6.622, 11.252], [5.712, 1.647, 7.647], [4.308, 9.685, 8.349], [5.797, 2.002, 6.076], [7.472, 7.681, 12.22], [2.737, 7.598, 7.877], [9.898, 2.016, 5.568], [7.5, 3.832, 20.602], [8.974, 10.831, 21.987], [1.24, 2.42, 14.914], [8.975, 3.831, 21.987], [1.136, 9.081, 20.884], [6.218, 9.133, 18.827], [-0.23, 5.579, 22.355], [2.249, 7.331, 20.599], [0.723, 2.228, 18.595], [4.97, 7.333, 20.406], [7.828, 2.082, 22.416], [2.577, 5.581, 22.414], [7.498, 7.334, 20.603], [0.896, 10.46, 16.564], [5.378, 3.799, 18.254], [2.503, 8.984, 17.071], [-0.231, 9.082, 22.358], [6.924, 3.742, 16.857], [4.969, 10.831, 20.406], [5.097, 10.726, 18.182], [1.061, 9.05, 18.814], [-0.425, 7.435, 18.297], [-0.277, 3.83, 20.399], [5.018, 2.08, 22.362], [2.252, 3.831, 20.599], [7.829, 9.083, 22.416], [3.723, 3.83, 21.989], [3.502, 7.113, 17.622], [6.387, 2.082, 20.891], [2.576, 2.082, 22.412], [0.926, 5.401, 18.712], [9.06, 9.057, 17.985], [6.388, 5.582, 20.889], [9.037, 2.044, 14.434], [0.723, 7.025, 15.024], [-0.292, 10.697, 18.17], [-0.28, 10.83, 20.4], [3.702, 3.86, 17.388], [-0.279, 7.332, 20.4], [7.83, 5.584, 22.415], [5.365, 7.471, 18.108], [6.385, 9.082, 20.892], [1.139, 5.579, 20.884], [9.715, 4.132, 16.33], [-0.366, 3.989, 18.341], [-0.19, 3.588, 14.518], [6.079, 5.625, 18.746], [3.72, 10.83, 21.99], [2.584, 8.348, 15.115], [5.582, 1.175, 16.476], [1.89, 5.431, 15.156], [7.397, 1.149, 13.153], [1.137, 2.081, 20.883], [8.974, 7.332, 21.987], [9.235, 6.892, 15.722], [5.018, 5.58, 22.36], [8.775, 1.434, 17.465], [3.721, 7.33, 21.99], [4.973, 3.83, 20.405], [7.393, 1.848, 16.115], [7.605, 5.116, 14.46], [5.407, 0.781, 12.85], [2.576, 9.081, 22.412], [0.979, 7.513, 16.92], [-0.231, 2.082, 22.355], [6.045, 2.006, 18.832], [6.797, 4.284, 12.112], [8.869, 5.696, 18.276], [7.876, 5.539, 16.443], [2.248, 10.831, 20.6], [7.498, 10.832, 20.603], [5.017, 9.081, 22.365], [5.381, 10.195, 15.206], [2.346, 2.107, 16.874], [7.624, 8.231, 14.67], [7.326, 10.519, 14.869], [6.611, 2.719, 14.239], [4.248, 6.746, 15.106], [3.162, 10.802, 17.946], [6.353, 6.89, 16.386], [0.376, 8.564, 13.794], [2.472, 5.478, 17.515], [2.374, 8.702, 12.777], [2.781, 4.311, 13.299], [3.114, 0.163, 11.688], [0.117, 10.766, 14.431], [4.688, 9.13, 16.825]]}, "run_times": ["melt and quench of 2 cells with the learned potential PET-MAD, 64 runs (159 atoms): 1,928 to 5,851 s each on 4 vCPUs (AMD EPYC, Intel Xeon).", "r²SCAN relaxation, 124 runs (159 atoms): 124 to 1,254 s each on 16 vCPUs (AMD EPYC, Intel Xeon).", "HSE06 single point, 4 runs (159 atoms): 362 to 1,818 s each on 16 vCPUs (AMD EPYC, Intel Xeon)."]}